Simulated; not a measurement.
{"formula": "Ca8Al2Sn", "space_group": "Immm", "property": "Bader charges", "method": {"name": "r²SCAN, with Bader's analysis of the density", "program": "our DFT code", "known_error": "In our tests on over 100 crystals, our DFT code's and VASP's mean charges of an element differed by 0.01 e in the median, and by about 0.3 e at most, in perchlorates, where our DFT code's match a calculation with all the electrons."}, "notes": ["Sites are numbered by element in the order of the structure's list, and are given only where an element's atoms differ by 0.05 e or more.", "A Bader charge is not an oxidation state: in a salt it's usually smaller, and in an alloy it also counts how the atoms share the space.", "Our own script averages the atoms' charges, and gives any maximum of the density on a bond between two like atoms of a non-metal or metalloid to those atoms.", "Electrons between the atoms, as in an electride, count as an atom's unless the density has a maximum there.", "The values leave out spin–orbit coupling."], "caution": "The crystal's structure or ground state is in some doubt; see the notes after the results.", "values": {"mean_charges_e": {"Ca": 1.16, "Al": -3.2, "Sn": -2.86}, "charges_of_unlike_sites_e": {"Ca1": 1.14, "Ca2": 1.09, "Ca3": 1.21}, "mean_basin_volumes_Å3": {"Ca": 18.8, "Al": 65.2, "Sn": 65.8}}, "structure": {"cell": {"a": 5.32, "b": 8.116, "c": 16.053}, "sites": [["Ca", "4g", 0, 0.2953, 0], ["Ca", "4i", 0, 0, 0.1616], ["Ca", "8l", 0, 0.222, 0.3451], ["Al", "4j", 0.5, 0, 0.3132], ["Sn", "2b", 0, 0.5, 0.5]], "relaxed_in": "r²SCAN", "starting_structure": "a calculated one from the Alexandria database"}, "ground_state": {"method": "r²SCAN", "program": "our DFT code", "energy_above_hull_meV_per_atom": 68, "magnetic_order": "ferromagnetic", "kind_of_order_is_decided_in_this_method": false}, "notes_on_the_results": {"notes": ["The remaining notes are on the crystal's structure and ground state.", "The magnetic order is undecided, since a rougher run with opposed spins, which are slight within the atomic spheres, ended near or below parallel spins and wasn't followed up. DFT often gives a metal weak moments that the real one lacks, so this one's may not be real."]}, "run_times": {"this_property": ["Our DFT code, r²SCAN single point with Bader charges (11 atoms, 240 k-points, spin-polarised): 42 s on 16 vCPUs (AMD EPYC)."]}}